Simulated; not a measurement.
{"formula": "Ba2PdZnAl6", "space_group": "R-3m", "property": "electric field gradients and quadrupole couplings", "method": {"name": "r²SCAN", "program": "our DFT code", "known_error": "In our tests on 74 crystals, 83 quadrupole couplings of various elements lay typically 10% from the measured ones, and within 25% four times in five, though small ones can be far off."}, "notes": ["The gradients are for atoms at rest. Vzz is the tensor's principal value of largest size. A coupling is the size of eQVzz/h, for the isotope's tabulated quadrupole moment Q (Stone, IAEA, INDC(NDS)-0833, 2021).", "The gradient at Pd is what is left of large parts that cancel. In our repeats of gradients over 0.3 × 10²¹ V/m² that passed our other checks, our DFT code's and VASP's sizes differed by over a quarter at 3 of 36 sites of Pd and 12 of 55 of Pt."], "caution": "Some of these results are doubtful; see the notes after them.", "structure": {"cell": {"a": 6.639, "c": 18.46}, "sites": [["Ba", "6c", 0, 0, 0.2019], ["Pd", "3a", 0, 0, 0], ["Zn", "3b", 0, 0, 0.5], ["Al", "18h", 0.131, 0.869, 0.6213]], "relaxed_in": "r²SCAN", "starting_structure": "a calculated one from the Alexandria database"}, "values": {"sites": {"Ba": {"Vzz_1e21_V_per_m2": -10.6, "asymmetry": 0.0, "isotope": "137Ba", "quadrupole_coupling_size_MHz": 60.3, "highest_NQR_line_MHz": 30.2}, "Pd": {"Vzz_1e21_V_per_m2": 0.44, "asymmetry": 0.0, "isotope": "105Pd", "quadrupole_coupling_size_MHz": 6.96, "highest_NQR_line_MHz": 2.09}, "Zn": {"Vzz_1e21_V_per_m2": -1.15, "asymmetry": 0.0, "isotope": "67Zn", "quadrupole_coupling_size_MHz": 3.39, "highest_NQR_line_MHz": 1.02}, "Al": {"Vzz_1e21_V_per_m2": -2.59, "asymmetry": 0.18, "Vzz_axis": "towards a neighbouring Pd", "isotope": "27Al", "quadrupole_coupling_size_MHz": 9.17, "highest_NQR_line_MHz": 2.73}}}, "ground_state": {"method": "r²SCAN", "program": "our DFT code", "energy_above_hull_meV_per_atom": 52, "magnetic_order": "none"}, "notes_on_the_results": {"notes": ["By Löwdin's projections, Al's p orbital along the axis of Vzz holds 0.80 electrons, and the two across it 0.74 each on average. These counts move charge from anions to cations, so they compare only between sites with like neighbours, and to about 0.03 electron. In our tests an imbalance of under 0.2 electron followed the gradient poorly.", "At Ba, Pd and Zn, a coarser mesh of k-points may change the gradient by up to a quarter, or by 0.04 × 10²¹ V/m² where it is small."]}, "run_times": {"this_property": ["Our DFT code, r²SCAN single point with electric field gradients, 2 runs (10 atoms): 9 s (800 k-points) and 12 s (2,000 k-points) on 16 vCPUs (AMD EPYC).", "Our DFT code, r²SCAN single point (10 atoms, 432 k-points): 19 s on 4 vCPUs (AMD EPYC).", "Together these used 6.9 vCPU-minutes."]}}